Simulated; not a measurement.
{"formula": "Ni3In4", "space_group": "C2/m", "property": "plasma frequency and Fermi velocity", "method": {"name": "r²SCAN", "program": "The DFT code and BoltzTraP2 26.3.1", "known_error": "In our tests on 28 metals, its plasma frequencies missed the measured ones by 13% in the median and were mostly too high, most of all in the magnets Fe and FeSn, at 1.7 and 2.6 times the measured."}, "notes": ["BoltzTraP2 interpolated the bands from 3838 irreducible k-points. The sums over the Fermi surface are at 300 K, without spin–orbit coupling. The plasma frequency is Drude's, unscreened. All electrons are taken to have one mean free path λ, which isn't calculated. Correlations that make electrons heavier are left out."], "structure": {"cell": {"a": 12.259, "b": 4.154, "c": 5.186, "beta": 108.54}, "sites": [["Ni", "2a", 0, 0, 0], ["Ni", "4i", 0.2129, 0, 0.3364], ["In", "4i", 0.1678, 0, 0.8007], ["In", "4i", 0.4212, 0, 0.7005]], "relaxed_in": "r²SCAN", "starting_structure": "a calculated one from the Alexandria database"}, "values": {"plasma_frequency_eV": 5.41, "rms_fermi_velocity_1e5_m_per_s": 6.43, "resistivity_times_mean_free_path_1e-16_ohm_m2": 11.3, "lowest_plasma_frequency_eV": 4.64, "highest_plasma_frequency_eV": 6.31, "resistivity_times_mean_free_path_along_best_axis_1e-16_ohm_m2": 8.83, "resistivity_times_mean_free_path_along_worst_axis_1e-16_ohm_m2": 14.5}, "ground_state": {"method": "r²SCAN", "program": "dft", "energy_above_hull_meV_per_atom": 89, "magnetic_order": "none"}, "notes_on_the_results": {"notes": ["The plasma frequency is 6.31 eV along b, 5.15 at 19° from a and 4.64 at 19° from the normal to the ab plane, with a root mean square of 5.41. On their own k-mesh, these sums have 0.48 states per eV and atom at the Fermi level.", "The resistivity times λ is 8.83 × 10⁻¹⁶ Ω m² along b, 12.1 at 9° from a and 14.5 at 9° from the normal to the ab plane, with a harmonic mean of 11.3."]}, "run_times": {"this_property": ["r²SCAN single point with band energies, 9 runs (7 atoms, 384 k-points): from 18 s (bands at 320 k-points) to 84 s (bands at 1,280 k-points) on 4 vCPUs, summing to 5.5 min.", "BoltzTraP2, band interpolation and Boltzmann transport, 3 runs (7 atoms, 5 bands): from 11 s (165 irreducible k-points) to 15 s (1,234 irreducible k-points) on 4 vCPUs (AMD EPYC), summing to 38 s.", "BoltzTraP2, band interpolation and Boltzmann transport (7 atoms, 5 bands, 3,838 irreducible k-points): 93 s on 32 vCPUs (AMD EPYC).", "Together these used 74 vCPU-minutes."]}}